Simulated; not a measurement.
{"property": "capture of carriers at a defect's level", "host": "bixbyite Y₂O₃", "formula": "Y2O3", "space_group": "Ia-3", "defect": "Hf on a site of Y", "symbol": "Hf_Y", "level": "(+1/0)", "lies_on": "site 1 of Y's 2 kinds (6 O at a mean 2.28 Å in the crystal)", "series": ["Capture at the levels of Hf_Y in bixbyite Y₂O₃", "Capture at the (+1/0) level of Hf_Y in bixbyite Y₂O₃, alone and with a neighbouring defect", "Capture at the (+1/0) level of defects on a site of Y in bixbyite Y₂O₃", "Capture at the (+1/0) level of Hf on a cation's site, in several hosts"], "method": "Every value is calculated by DFT, and not measured, in our plane-wave PAW DFT code. Each is under its method's name: the screened hybrid HSE06; DD-r²SCAN, which is r²SCAN with a share of 1/ε∞ = 0.267 of unscreened exact exchange; the middle-range hybrid HISS; or plain r²SCAN, whose gap is too narrow. The cell has 160 sites, on r²SCAN's lattice, with one mean-value k-point and smooth cutoffs centred on 510 eV (HSE06 and HISS) and 540 eV (DD-r²SCAN and r²SCAN). Each charge's start came from a search of many sites, shapes and spins in r²SCAN and HSE06, on an earlier build. HSE06 relaxed those starts. To find two states that a downhill path joins, one charge's structure is then given the other charge and relaxed. Each method relaxed both states at those spins, and followed each along the line through the minima, with closed shells kept unpolarised. Lower electronic states were searched for at both minima's structures, and not at the other points. The points take a looser SCF tolerance than the default, which moved a test's energy by under 0.2 meV. Where the carrier leaves its orbital on the defect, the difference of the two curves is extended as a straight line. Levels have Kumagai and Oba's correction (Phys. Rev. B 89, 195205), and count from that method's own band edges. The ions beyond the cell are added, as a second vibration that a point charge displaces, to the relaxation energies, Huang–Rhys factors, light, barriers and cross-sections. Cross-sections follow Alkauskas, Yan and Van de Walle (Phys. Rev. B 90, 075202), on each method's anharmonic curves. All take HSE06's electron–phonon coupling with the bands within 26 meV of the edge, uncorrected for the cell's charge, and a point charge's Sommerfeld factor at HSE06's harmonic mean mass. That analysis is by our own code. There is no spin–orbit coupling, dispersion term, vibrational entropy or narrowing of the gap by vibrations.", "lab_check": {"result": "This kind missed most of the marks that were set before it was compared with measurements. Only its levels passed. The figures are HSE06's, mostly for Si, Ge and GaN, and no gate oxide or silicon nitride was checked.", "levels": "Passed in HSE06 and DD-r²SCAN, and missed in the other two. 55 of 57 were found, and missed by 0.13 eV on average (10% of the gap), and by up to 0.67. DD-r²SCAN's missed by 0.13, HISS's by 0.18 and r²SCAN's by 0.28. Differences within a host missed by 0.14 eV, which is 90% of their mean size, though those over 0.2 eV had the right sign in 93% of pairs. The only three in oxides (Ga₂O₃ and ZnO) were all about 0.4 eV too shallow (34 to 71% of their depth). HSE06's gaps of GaN and AlN are 8% too narrow, and the other hybrids' 5 to 16% too wide. Oxides' gaps may be further off.", "relaxation_energies": "Missed. 20 were too large by 0.17 eV on average (53% of the measured mean), as an offset and not a factor, and the other hybrids' were larger still. In GaN about 0.07 eV of that comes from how the measured ones are defined. Changes within a host were good to 28%, and those over 0.1 eV had the right sign in 96% of pairs. Ten phonon energies were 37% too low, largely as they leave out the ions beyond the cell.", "light": "Missed. All 16 energies were too low, by 0.45 eV on average (17%; DD-r²SCAN's missed by 12% and HISS's by 11%) and by up to 1.3 in ZnO, though changes over 0.2 eV within a host all had the right sign. Ten widths in GaN were within 11% on average, but their order was unreliable.", "cross_sections": "Missed badly. 30 of 44 got a value. The 16 that release under three times their relaxation energy were off by a median factor of 10, and by up to 10⁵. The other 14 were off by a median factor of about 6,000, and by up to 10¹⁰ or more, nearly all too low, as were all 7 at attractive centres.", "barriers": "Missed. The cross-sections' own had a value for only 11, which missed by 0.02 eV on average, or as much as their size. Of the 16 classical barriers on the curves, 8 were under 0.1 eV, and the rest were 0.12 to 2.3 eV. So a high barrier or a small cross-section here doesn't show that the real capture is slow."}, "known_error": "A random sample, of 69 levels of 25 defects, was repeated in HSE06 in a cell about twice as large, at one k-point. In gaps over 2 eV the levels moved by 0.3% of the gap on average, the relaxation energies by 1.5% of their mean and the barriers by 5% of theirs. In narrower gaps those were 1.3%, 7% and 27%, the last mostly in a few cases. Cross-sections typically moved under twofold, but at worst by over 10⁵ (in Ge). By the later, fuller set of those repeats, about one in nine distances between the minima, and one in seven Huang–Rhys factors, moved by 10% or more. Searching 26 crossings in all coordinates changed their barriers by about 20% of their mean, and lowered 5 by over 0.1 eV. In a small cell, VASP's HSE06 repeated 172 sums of the two relaxation energies to 0.3% of their mean in the wider gaps, and to 0.5% in the narrower. In one more it ended in another electronic state, and was 55% higher. A barrier that rests on an extended curve is rough. Searching 61 defects again, with three times the random moves, found a lower state at 7 of their 183 stable charges (4%).", "definitions": "Q is the mass-weighted distance along the straight line from the higher charge's minimum (x = 0) to the lower's (x = 1). A charge's relaxation energy is its energy at the other's structure above its own minimum. Its phonon energy is from the cell's curvature along Q about that minimum, and its Huang–Rhys factor counts the phonons in its relaxation. A barrier on the curves is the least classical energy at which the two states meet, with the carrier at its band's edge. Tunnelling or a crossing off the line can make a real activation energy far lower, and a repulsive centre's field adds to it. Marcus's is (released − λ)²/4λ, for the mean relaxation energy λ, where the two are within twofold. A capture is inverted if it releases more than the final charge's relaxation energy. Light's energies are vertical ones, between the level and that band's edge. They're given where they lie in the gap and both charges keep the carrier on the defect, and don't show that it glows. A width is at half height, for a Gaussian. It takes one vibration along the line for all those in the cell, and so is narrower than they would give wherever soft and stiff ones both take part. A cross-section is for direct capture by many phonons alone, into one final structure, and is the coefficient over √(3kT/m), with the density-of-states mass. It leaves out capture through excited or hydrogen-like states, other vibrations, Auger capture and light, so a real one can be far larger. The carrier is taken to be in its band, though many oxides trap holes by themselves. A host's atom between the sites, with an empty site beside it, has sometimes just swung aside by about 1 Å, with its bonds whole. A small v is a vacancy.", "notes_with_values_in_HSE06_unless_they_name_another_method": ["In this host HSE06 traps a hole with no defect, about 0.13 eV from its band's edge. So a defect binds one only by as much as its level is deeper than that.", "Some of these results are doubtful; see the notes after them."], "band_gap_eV": {"HSE06": 5.66, "DD-r²SCAN": 6.82, "HISS": 6.42, "r²SCAN": 4.67}, "level_above_valence_band_eV": {"HSE06": 5.16, "DD-r²SCAN": 5.89, "HISS": 5.86, "r²SCAN": 4.37}, "distance_between_the_minima_u½Å": {"HSE06": 2.82, "DD-r²SCAN": 2.85, "HISS": 2.83, "r²SCAN": 2.79}, "longest_move_of_an_atom_Å": {"HSE06": 0.14, "DD-r²SCAN": 0.14, "HISS": 0.14, "r²SCAN": 0.14}, "part_of_each_relaxation_energy_from_ions_beyond_the_cell_eV": 0.29, "states": [{"charge": 1, "net_spin_μB": 0, "structure_in_HSE06": "One Hf lies on a 6-fold site of Y, with 6 O at 2.13 Å.", "relaxation_energy_eV": {"HSE06": 1.33, "DD-r²SCAN": 1.4, "HISS": 1.41, "r²SCAN": 1.26}, "phonon_energy_meV": {"HSE06": 33, "DD-r²SCAN": 34, "HISS": 34, "r²SCAN": 32}, "Huang_Rhys_factor": {"HSE06": 35.0, "DD-r²SCAN": 36.0, "HISS": 36.0, "r²SCAN": 34.0}}, {"charge": 0, "net_spin_μB": 1, "structure_in_HSE06": "One Hf lies on a 6-fold site of Y, with 6 O at 2.06 to 2.14 Å.", "relaxation_is_a_rough_one_from_an_extended_curve_in": "HSE06, DD-r²SCAN, HISS and r²SCAN", "relaxation_energy_eV": {"HSE06": 1.2, "DD-r²SCAN": 1.19, "HISS": 1.31, "r²SCAN": 1.04}, "phonon_energy_meV": {"HSE06": 32, "DD-r²SCAN": 34, "HISS": 34, "r²SCAN": 31}, "Huang_Rhys_factor": {"HSE06": 32.0, "DD-r²SCAN": 31.0, "HISS": 34.0, "r²SCAN": 28.0}}], "electron_capture": {"reaction": "Hf_Y(+1) + e⁻ → Hf_Y(0)", "centre": "attractive", "energy_released_eV": {"HSE06": 0.5, "DD-r²SCAN": 0.92, "HISS": 0.56, "r²SCAN": 0.3}, "barrier_rests_on_an_extended_curve_in": "HSE06, DD-r²SCAN, HISS and r²SCAN", "barrier_on_the_curves_eV": {"DD-r²SCAN": 0.02}, "Marcus's_barrier_eV": {"HSE06": 0.12, "DD-r²SCAN": 0.03, "HISS": 0.12, "r²SCAN": 0.16}, "absorbed_light_that_frees_the_carrier_eV": {"HSE06": 1.82, "DD-r²SCAN": 2.32, "HISS": 1.97, "r²SCAN": 1.56}, "doubts_on_the_cross_section": "A value over 8.2e-14 cm² passes what s-wave scattering allows at 300 K, so it only shows that the capture is very fast.", "direct_multiphonon_cross_section_at_300_K_cm²": {"HSE06": 2.8e-14, "DD-r²SCAN": 1e-12, "HISS": 2.5e-14, "r²SCAN": 7.7e-15}, "its_range_among_the_hybrids_in_decades": 1.6, "in_HSE06": {"coupling_eV_per_u½Å": 0.11, "coupling_taken_at": "Hf_Y(0)", "Sommerfeld_factor_at_300_K": 9.2, "coefficient_at_300_K_cm³_per_s": 4.6e-07, "cross_section_cm²": {"150 K": 1.1e-14, "450 K": 4.4e-14}, "its_activation_energy_near_300_K_eV": 0.03}}, "hole_capture": {"reaction": "Hf_Y(0) + h⁺ → Hf_Y(+1)", "centre": "neutral", "energy_released_eV": {"HSE06": 5.16, "DD-r²SCAN": 5.89, "HISS": 5.86, "r²SCAN": 4.37}, "barrier_on_the_curves_eV": {"HSE06": "over 2.5", "DD-r²SCAN": "over 2.5", "HISS": "over 2.5"}, "Marcus's_barrier_eV": {"HSE06": "over 2.5", "DD-r²SCAN": "over 2.5", "HISS": "over 2.5", "r²SCAN": 2.25}, "emitted_light_eV": {"HSE06": 3.84, "DD-r²SCAN": 4.5, "HISS": 4.45, "r²SCAN": 3.11}, "its_width_at_0_K_eV": {"HSE06": 0.56, "DD-r²SCAN": 0.57, "HISS": 0.58, "r²SCAN": 0.55}, "doubts_on_the_cross_section": "In HSE06 the capture releases over three times its relaxation energy, where one vibration gives far too little, and other routes usually take over.", "direct_multiphonon_cross_section_at_300_K_cm²": {"HSE06": "under 1e-24", "DD-r²SCAN": "under 1e-24", "HISS": "under 1e-24", "r²SCAN": "under 1e-24"}, "in_HSE06": {"coupling_eV_per_u½Å": 0.01, "coupling_taken_at": "Hf_Y(0)", "Sommerfeld_factor_at_300_K": 1.0}}, "agreement_between_methods": {"the_level_lies": {"in the gap's upper half": "HSE06, DD-r²SCAN, HISS and r²SCAN"}, "the_lower_barrier_on_the_curves_is": {"the electron's": "HSE06, DD-r²SCAN, HISS and r²SCAN"}, "the_electron's_capture_is": {"not inverted": "HSE06, DD-r²SCAN, HISS and r²SCAN"}, "the_hole's_capture_is": {"inverted": "HSE06, DD-r²SCAN, HISS and r²SCAN"}, "range_of_λ_among_the_hybrids_as_percent_of_its_mean": 7}, "atoms_in_HSE06": {"orbital_that_takes_the_carrier": "By Löwdin's projections at x = 0.5 and one k-point, which can make like atoms differ, it has 19% on Y1 (mostly d), 18% on Y2 (mostly d), 17% on Y3 (mostly d) and 15% on Y4 (mostly d), and 10% on the half of the atoms that is furthest from the defect.", "columns": "atom | place at x = 0, in Å from the defect's middle | move to x = 1, in Å | moments at x = 0 and 1, in μB", "nearest_atoms": ["Hf1 | 0.00 0.00 0.00 | -0.01 -0.02 -0.01 | 0.00 0.01", "O1 | -0.91 -1.40 -1.32 | -0.03 -0.02 -0.01 | 0.00 0.00", "O2 | -1.32 -0.91 1.40 | -0.01 -0.03 0.00 | 0.00 0.00", "O3 | 1.40 -1.32 0.91 | -0.01 -0.03 -0.01 | 0.00 0.00", "O4 | -1.40 1.32 -0.91 | -0.01 -0.01 -0.01 | 0.00 0.00", "O5 | 0.91 1.40 1.32 | -0.06 -0.10 0.02 | 0.00 0.03", "O6 | 1.32 0.91 -1.40 | -0.01 0.00 0.01 | 0.00 0.00", "Y1 | 2.65 2.28 0.01 | -0.07 0.06 0.09 | 0.00 0.20", "Y2 | -0.03 2.65 3.00 | 0.09 0.07 -0.05 | 0.00 0.19", "O7 | -1.39 1.04 3.82 | 0.01 0.00 -0.01 | 0.00 0.01", "O8 | 4.22 1.49 -1.38 | 0.00 0.01 0.01 | 0.00 0.01", "Y3 | 0.00 5.31 0.00 | 0.07 -0.08 0.07 | 0.00 0.15", "O9 | 3.80 3.91 1.04 | 0.12 -0.01 -0.06 | 0.00 0.03", "O10 | 1.37 4.25 3.81 | 0.01 0.06 0.12 | 0.00 0.03", "Y4 | 3.00 5.31 2.65 | -0.05 -0.09 -0.07 | 0.00 0.17", "Y5 | 5.30 5.30 0.00 | 0.02 0.01 -0.01 | 0.00 0.01", "Y6 | 0.00 5.30 5.30 | -0.01 0.01 0.02 | 0.00 0.01", "O11 | 3.82 6.69 4.26 | -0.01 -0.01 0.00 | 0.00 0.00"]}, "curves_in_HSE06": {"columns": "x | Q in u½Å | the cell's energy in eV above its own minimum, of Hf_Y(+1) | of Hf_Y(0). Brackets mark a point that the curve leaves out, as one charge's electrons are changing their state there or before it, and a dash one that wasn't obtained.", "points": ["-1.56 | -4.40 | 2.605 | (3.038)", "-1.15 | -3.24 | 1.404 | (1.872)", "-0.76 | -2.13 | 0.603 | (1.098)", "-0.37 | -1.04 | 0.141 | (0.656)", "0.00 | 0.00 | 0.000 | (0.514)", "0.25 | 0.71 | 0.065 | (0.441)", "0.50 | 1.41 | 0.260 | 0.228", "0.75 | 2.12 | 0.583 | 0.061", "1.00 | 2.82 | 1.034 | 0.000", "1.39 | 3.91 | 1.979 | 0.152", "1.76 | 4.97 | 3.192 | 0.607", "2.15 | 6.07 | 4.734 | 1.405", "2.55 | 7.20 | 6.651 | 2.604"]}, "host_crystal": {"primitive_cell_Å": ["5.3045 5.3045 5.3045", "5.3045 -5.3045 -5.3045", "-5.3045 5.3045 -5.3045"], "supercell_matrix": [[-1, 1, 0], [0, -1, 1], [1, 2, 1]], "nearest_image_Å": 15, "means_over_directions_in_r²SCAN": {"optical_permittivity": 3.75, "static_permittivity": 12.8, "mean_longitudinal_optical_phonon_meV": 74}, "masses_of_one_band_and_valley_in_HSE06": {"electron": {"density_of_states": 0.52, "harmonic_mean": 0.52}, "hole": {"density_of_states": 2.9, "harmonic_mean": 2.5}}}, "notes_on_the_results": {"notes_with_values_in_HSE06_unless_they_name_another_method": ["This Hf_Y(+1) lies 0.02 eV above the lowest that was found at that charge, which lies on site 2 of Y's 2 kinds (6 O at a mean 2.28 Å in the crystal). The level between the two charges' lowest states, which needs a change of site, is at 5.18 eV from the valence band's edge."]}, "run_times": ["HSE06 relaxation and search for lower electronic states in our DFT code, 3 runs (160 atoms): 31 to 36 s each on one H100.", "HSE06 in our DFT code: both charges' relaxations, the points of both curves, and the searches for lower electronic states (160 atoms): 225 s on one H100.", "HSE06 relaxation of the perfect supercell, and band edges in the primitive cell, in our DFT code (160 atoms): 20 s on one H200.", "HSE06 electron–phonon couplings with the band edges in our DFT code (160 atoms): 202 s on one H100.", "DD-r²SCAN in our DFT code: both charges' relaxations, the points of both curves, and the searches for lower electronic states (160 atoms): 322 s on one H100.", "DD-r²SCAN relaxation of the perfect supercell, and band edges in the primitive cell, in our DFT code (160 atoms): 20 s on one H200.", "HISS in our DFT code: both charges' relaxations, the points of both curves, and the searches for lower electronic states (160 atoms): 325 s on one H100.", "HISS relaxation of the perfect supercell, and band edges in the primitive cell, in our DFT code (160 atoms): 37 s on one H200.", "r²SCAN in our DFT code: both charges' relaxations, the points of both curves, and the searches for lower electronic states (160 atoms): 1,239 s on 32 vCPUs (AMD EPYC 9755).", "r²SCAN relaxation of the perfect supercell, and band edges in the primitive cell, in our DFT code (160 atoms): 18 s on 32 vCPUs (AMD EPYC)."]}